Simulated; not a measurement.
{"material": "amorphous ZrO₂", "defect": "Co in place of Zr", "method": "These results are calculated by density functional theory, in the hybrid HSE06 unless a key names another functional. The film is modelled by 6 periodic cells, with no surface, which were chosen from 12 for a low energy and a wide gap. First the learned potential PET-MAD-S 1.6 quenched them from the melt at about 70 K/ps, with springs to keep hot anions from pairing. r²SCAN then aged each by keeping whichever of over 100 local disturbances lowered it, and r²SCAN+rVV10 relaxed it to zero stress. Plain r²SCAN then relaxed its atoms once more. Each site is a random Zr atom of a cell. The film only relaxes about the defect, and isn't melted or annealed with it, so an impurity that was there during growth may be bonded otherwise. Our plane-wave PAW DFT code relaxed each charge at fixed volume and spin, first in r²SCAN (500 eV) from distorted starts and from the neighbouring charges' structures, and then in HSE06 (450 eV) from the best of those, at Γ. Spin–orbit coupling and zero-point motion are left out. Charged cells have Kumagai and Oba's correction, and vertical levels that of Gake et al., both in our own code, with the film's dielectric constants from perturbation theory in r²SCAN, at Γ in one to three of its cells.", "known_error": "In our tests, mostly on vacancies, H and main-group guests in oxides and nitrides, a site's thermodynamic level in HSE06 moved by 0.05 eV in VASP at the same structures (root mean square), by 0.2 in a cell four times as large, and by 0.2 with 60% more starts, which moved a mean of six sites by 0.1. Most hardly moved, and a few by 1 eV or more. Those starts moved HSE06's vertical levels by 0.4 eV, and formation energies in both HSE06 and r²SCAN by 0.2, apart from two sites in Si₃N₄. Where we compared them, HSE06's gaps of such cells lay from about 1.5 eV under measured ones (SiO₂ and AlN) to about 1 over (Nb₂O₅), so whether a level near an edge is in a real film's gap isn't settled.", "check_against_measurements": "In HSE06, eleven vertical levels in amorphous oxides were 0.9 eV from measured absorption, photoemission and detrapping energies (root mean square), which misses our bar of 0.6, though an absorption also has the attraction that these leave out. The error in a change was 1.2 eV, against 2.1 for predicting none. HSE06's thermodynamic levels in two silicate glasses failed against redox potentials in melts: under 80% of pairs were in order, and changes were worse than predicting none. A melt compensates each charge and these cells don't, and the errors follow the defect's charge, by about 1 eV for each unit.", "definitions": "A level is the Fermi level at which two relaxed charges are equal in energy, whatever barrier lies between them. A vertical level keeps the atoms of its first charge, and has no attraction between electron and hole. Each method's edges are its own highest filled and lowest empty levels of the same cell with nothing added. They can be tail states, and they and the film's own traps can lie on the miscoordinated atoms that a fast quench leaves. U is the level at which a charge gains an electron less that at which it loses one. It is given only at sites where every carrier is on or beside the defect, and the spin on the Co changes in both steps with no bond between anions made or broken, so its mean needn't be the difference of the mean levels. A carrier counts as spread if under about half of it lies in a sphere of 15 atoms' volume. So small a cell can't hold a shallow, hydrogen-like state. A state with no unpaired electron is spin-restricted. Each method has its own state of each charge, which is the lowest that it found, except that one with a spread carrier has to be 0.7 eV lower to count, and one with a carrier trapped elsewhere 0.5 eV. Charges that weren't tried can be lower, as the film itself can trap further carriers. A bond is any contact within 0.45 Å of the covalent radii's sum that no third atom bridges at over 80°. Formation energies have the Fermi level at the method's own valence edge, and exchange atoms with fcc Co and ω-Zr. They leave out what the glass itself gained, where undoing the defect shows a gain. If the Co held all the change, its formal valence would be the charge plus 4. An atom's spin or share is that in its Voronoi cell.", "charges_tried": ["+1", "0", "−1", "−2", "−3"], "site": "5 of 6", "place_angstrom": [0.25, 5.83, 4.84], "bonds_of_the_Zr_that_was_there_in_r2scan": "O at 2.00, O at 2.08, O at 2.11, O at 2.14, O at 2.19, O at 2.22, O at 2.44 Å", "the_host_cells_atoms_by_number_of_bonds_in_r2scan": {"O": {"2": 2, "3": 42, "4": 27, "5": 1}, "Zr": {"5": 1, "6": 13, "7": 16, "8": 6}}, "structure_before_relaxing_made_from_the_r2scan_host": {"lattice_angstrom": [[11.204, 0.225, 0.148], [0.222, 10.818, -0.21], [0.147, -0.21, 11.094]], "positions_angstrom": {"O1": [10.89, 10.2, 6.5], "O2": [0.36, 4.47, 8.98], "O3": [2.7, 1.7, 4.26], "O4": [1.97, 10.28, 7.81], "O5": [10.08, 2.82, 10.54], "O6": [5.48, 2.83, 4.78], "O7": [5.04, 0.45, 3.21], "O8": [6.17, 8.89, 4.09], "O9": [1.92, 9.09, 10.5], "O10": [4.14, 3.15, 9.76], "O11": [0.84, 1.11, 2.37], "O12": [7.77, 1.85, 2.73], "O13": [2.63, 1.55, 0.39], "O14": [1.19, 3.8, 0.32], "O15": [4.67, 7.08, 9.78], "O16": [3.24, 2.9, 6.46], "O17": [1.28, 7.68, 4.29], "O18": [2.52, 5.21, 7.84], "O19": [7.47, 0.06, 6.06], "O20": [2.7, 5.44, 1.47], "O21": [10.28, 1.81, 4.56], "O22": [6.87, 7.38, 0.7], "O23": [0.3, 4.13, 6.04], "O24": [10.19, 2.56, 7.76], "O25": [10.8, 9.93, 1.43], "O26": [4.38, 7.54, 1.71], "O27": [7.12, 6.85, 3.22], "O28": [11.03, 7.25, 10.78], "O29": [4.79, 0.23, 5.97], "O30": [9.69, 4.94, 4.52], "O31": [9.7, 10.87, 9.05], "O32": [9.7, 5.46, 0.85], "O33": [10.07, 2.91, 2.05], "O34": [9.14, 7.84, 1.9], "O35": [2.51, 10.11, 5.38], "O36": [2.15, 5.13, 4.26], "O37": [9.0, 8.88, 10.55], "O38": [9.23, 0.97, 0.76], "O39": [6.36, 2.26, 7.9], "O40": [8.51, 8.19, 6.68], "O41": [6.8, 10.05, 9.03], "O42": [8.43, 10.26, 3.4], "O43": [9.81, 7.74, 4.38], "O44": [4.18, 0.34, 8.48], "O45": [7.2, 5.64, 5.64], "O46": [0.42, 6.78, 6.59], "O47": [3.89, 7.79, 4.62], "O48": [4.35, 9.53, 10.66], "O49": [1.83, 1.82, 8.64], "O50": [10.95, 10.18, 3.94], "O51": [1.6, 7.66, 1.62], "O52": [2.91, 10.03, 2.82], "O53": [8.48, 4.42, 7.31], "O54": [7.82, 2.66, 5.45], "O55": [4.72, 5.53, 3.45], "O56": [4.66, 5.13, 5.95], "O57": [5.74, 7.42, 6.9], "O58": [7.32, 7.23, 9.29], "O59": [0.99, 1.46, 6.32], "O60": [2.79, 7.69, 7.61], "O61": [0.53, 0.34, 10.2], "O62": [7.14, 1.96, 10.75], "O63": [0.31, 8.46, 8.47], "O64": [6.81, 9.99, 0.74], "O65": [9.6, 6.25, 8.82], "O66": [7.54, 4.67, 2.09], "O67": [2.15, 6.25, 10.26], "O68": [5.98, 4.94, 8.21], "O69": [3.77, 3.03, 2.38], "O70": [11.19, 6.23, 2.79], "O71": [7.97, 4.44, 10.28], "O72": [5.27, 4.54, 0.44], "Zr73": [6.42, 3.89, 6.37], "Zr74": [3.07, 7.94, 0.08], "Zr75": [6.74, 1.24, 4.27], "Zr76": [5.82, 5.89, 1.76], "Zr77": [6.13, 8.51, 10.31], "Zr78": [9.62, 4.12, 9.04], "Zr79": [8.42, 3.24, 0.89], "Zr80": [3.2, 1.03, 2.34], "Zr81": [0.26, 2.06, 0.53], "Zr82": [7.96, 0.06, 10.62], "Zr83": [11.11, 0.8, 8.26], "Zr84": [11.08, 8.49, 2.81], "Zr85": [0.84, 6.49, 8.65], "Zr86": [8.92, 6.85, 10.73], "Zr87": [10.99, 9.47, 10.43], "Zr88": [6.07, 3.49, 9.68], "Zr89": [9.68, 0.8, 2.75], "Zr90": [4.27, 6.28, 7.85], "Zr91": [3.67, 3.69, 4.51], "Zr92": [6.09, 0.3, 7.6], "Zr93": [0.67, 5.75, 0.69], "Zr94": [7.34, 8.83, 2.36], "Zr95": [0.93, 0.61, 4.47], "Zr96": [1.55, 3.49, 7.53], "Zr97": [9.26, 9.5, 5.44], "Zr98": [7.84, 6.55, 7.5], "Zr99": [3.29, 3.73, 0.51], "Zr100": [2.96, 0.88, 6.88], "Zr101": [2.69, -0.08, 9.9], "Zr102": [9.7, 3.31, 5.79], "Zr103": [1.42, 8.63, 6.53], "Zr104": [9.01, 5.92, 2.86], "Zr105": [5.75, 6.85, 4.9], "Zr106": [2.85, 6.77, 3.14], "Zr107": [4.32, 9.78, 4.24], "Co108": [0.25, 5.83, 4.84]}}, "gap_in_hse06_ev": 5.26, "gap_in_r2scan_ev": 4.09, "levels": [{"charges": "+1/0", "above_valence_edge_in_hse06_ev": 2.16, "below_conduction_edge_in_hse06_ev": 3.1, "above_valence_edge_in_r2scan_ev": 0.47}, {"charges": "0/−1", "above_valence_edge_in_hse06_ev": 0.92, "below_conduction_edge_in_hse06_ev": 4.34, "above_valence_edge_in_r2scan_ev": 0.78}, {"charges": "−1/−2", "above_valence_edge_in_hse06_ev": 2.34, "below_conduction_edge_in_hse06_ev": 2.92, "above_valence_edge_in_r2scan_ev": 1.96}, {"charges": "−2/−3", "above_valence_edge_in_hse06_ev": 5.5, "below_conduction_edge_in_hse06_ev": -0.24, "above_valence_edge_in_r2scan_ev": 4.25, "notes_on_hse06": ["Here it lies above the conduction edge, so charge −3 is at best metastable."]}, {"charges": "+1/−1", "above_valence_edge_in_hse06_ev": 1.54, "below_conduction_edge_in_hse06_ev": 3.72, "above_valence_edge_in_r2scan_ev": 0.62}], "vertical_levels": [{"from_charge": "+1", "to_charge": "0", "above_valence_edge_in_hse06_ev": 2.84, "below_conduction_edge_in_hse06_ev": 2.42}, {"from_charge": "0", "to_charge": "−1", "above_valence_edge_in_hse06_ev": 2.28, "below_conduction_edge_in_hse06_ev": 2.98}, {"from_charge": "−1", "to_charge": "0", "above_valence_edge_in_hse06_ev": 0.04, "below_conduction_edge_in_hse06_ev": 5.22}, {"from_charge": "−1", "to_charge": "−2", "above_valence_edge_in_hse06_ev": 3.4, "below_conduction_edge_in_hse06_ev": 1.86}, {"from_charge": "−2", "to_charge": "−1", "above_valence_edge_in_hse06_ev": 1.27, "below_conduction_edge_in_hse06_ev": 3.99}, {"from_charge": "−3", "to_charge": "−2", "above_valence_edge_in_hse06_ev": 4.17, "below_conduction_edge_in_hse06_ev": 1.09}], "u_by_charge_in_hse06_ev": {"−1": 1.42, "−2": 3.16}, "states_in_hse06": [{"charge": "+1", "unpaired_electrons": 4, "carriers": "on or beside the defect", "lowest_of_the_charges_tried_at_fermi_levels": "below 1.54 eV", "formation_energy_in_r2scan_ev": 9.01, "correction_included_in_hse06_ev": -0.03, "bonds_of_the_added_Co": "O at 1.84, O at 1.90, O at 1.91, O at 1.93, O at 2.06 Å", "new_bonds_between_anions": ["O17–O46 at 1.45 Å"], "atoms_with_most_spin": [{"atom": "Co108", "spin": 3.18}, {"atom": "O36", "spin": 0.2, "from_the_added_atom_angstrom": 1.8, "bonds": "Co at 1.84, Zr at 2.12, Zr at 2.13 Å"}, {"atom": "O30", "spin": 0.19, "from_the_added_atom_angstrom": 1.9, "bonds": "Co at 1.90, Zr at 2.06, Zr at 2.09 Å"}, {"atom": "O46", "spin": 0.14, "from_the_added_atom_angstrom": 1.9, "bonds": "O at 1.45, Co at 1.93, Zr at 2.22 Å"}], "other_minima": [{"uncorrected_energy_over_this_in_hse06_ev": 1.38, "unpaired_electrons": 2, "carriers": "some trapped elsewhere in the film"}, {"uncorrected_energy_over_this_in_hse06_ev": 1.97, "unpaired_electrons": 4}, {"uncorrected_energy_over_this_in_hse06_ev": 2.12, "unpaired_electrons": 4}], "unpaired_electrons_tried_in_either_method": [0, 2, 4], "starts": {"HSE06": 6, "r²SCAN": 20}, "largest_force_ev_per_angstrom": 0.05, "relaxed_positions_of_atoms_that_moved_over_0.15_angstrom": {"O9": [1.94, 8.92, 10.24], "O10": [4.23, 2.87, 9.91], "O12": [7.8, 2.03, 2.71], "O15": [4.61, 7.26, 9.73], "O17": [1.17, 7.85, 4.45], "O18": [2.67, 5.1, 7.99], "O20": [2.56, 5.31, 1.67], "O25": [10.75, 9.87, 1.3], "O34": [9.16, 7.73, 1.68], "O42": [8.35, 10.5, 3.41], "O43": [9.26, 8.15, 3.98], "O46": [0.42, 7.06, 5.4], "O48": [4.32, 9.59, 10.87], "O60": [2.64, 7.5, 7.52], "O63": [0.24, 8.16, 8.24], "O64": [7.0, 9.98, 0.78], "O67": [2.28, 6.13, 10.45], "O72": [5.17, 4.69, 0.34], "Zr84": [10.94, 8.54, 2.72], "Zr85": [1.17, 6.43, 8.81], "Zr87": [11.02, 9.36, 10.3], "Zr94": [7.53, 8.79, 2.48], "Co108": [0.33, 5.31, 4.6]}}, {"charge": "0", "unpaired_electrons": 3, "carriers": "on or beside the defect", "formation_energy_in_r2scan_ev": 9.48, "bonds_of_the_added_Co": "O at 1.72, O at 1.81, O at 1.82, O at 1.94, O at 2.35 Å", "atoms_with_most_spin": [{"atom": "Co108", "spin": 2.5}, {"atom": "O46", "spin": 0.29, "from_the_added_atom_angstrom": 1.7, "bonds": "Co at 1.72, Zr at 2.24, Zr at 2.25 Å"}, {"atom": "O36", "spin": 0.16, "from_the_added_atom_angstrom": 1.8, "bonds": "Co at 1.82, Zr at 2.12, Zr at 2.14 Å"}], "other_minima": [{"uncorrected_energy_over_this_in_hse06_ev": 0.19, "unpaired_electrons": 5}, {"uncorrected_energy_over_this_in_hse06_ev": 0.43, "unpaired_electrons": 1}], "unpaired_electrons_tried_in_either_method": [1, 3, 5], "starts": {"HSE06": 4, "r²SCAN": 19}, "largest_force_ev_per_angstrom": 0.029, "relaxed_positions_of_atoms_that_moved_over_0.15_angstrom": {"O10": [4.18, 2.98, 9.87], "O17": [1.12, 7.5, 4.42], "O20": [2.57, 5.34, 1.6], "O23": [0.43, 4.16, 5.95], "O24": [10.3, 2.68, 7.7], "O30": [9.8, 5.1, 4.57], "O34": [9.14, 7.76, 1.72], "O42": [8.38, 10.47, 3.4], "O43": [9.33, 8.09, 4.06], "O46": [0.32, 6.65, 6.57], "O60": [2.67, 7.6, 7.58], "O70": [11.12, 6.33, 2.7], "Zr85": [1.03, 6.48, 8.7], "Zr94": [7.5, 8.79, 2.46], "Zr102": [9.7, 3.46, 5.73], "Co108": [0.65, 5.76, 5.13]}}, {"charge": "−1", "unpaired_electrons": 4, "carriers": "on or beside the defect", "lowest_of_the_charges_tried_at_fermi_levels": "above 1.54 eV and below 2.34 eV", "formation_energy_in_r2scan_ev": 10.26, "correction_included_in_hse06_ev": 0.18, "bonds_of_the_added_Co": "O at 1.83, O at 1.95, O at 1.97, O at 2.04, O at 2.32, O at 2.36 Å", "atoms_with_most_spin": [{"atom": "Co108", "spin": 3.17}, {"atom": "O46", "spin": 0.28, "from_the_added_atom_angstrom": 1.8, "bonds": "Co at 1.83, Zr at 2.13, Zr at 2.20 Å"}, {"atom": "O23", "spin": 0.13, "from_the_added_atom_angstrom": 2.0, "bonds": "Co at 1.95, Zr at 2.01, Zr at 2.08 Å"}, {"atom": "O30", "spin": 0.12, "from_the_added_atom_angstrom": 2.0, "bonds": "Co at 2.04, Zr at 2.05, Zr at 2.06 Å"}], "other_minima": [{"uncorrected_energy_over_this_in_hse06_ev": 0.13, "unpaired_electrons": 2}], "unpaired_electrons_tried_in_either_method": [0, 2, 4], "starts": {"HSE06": 2, "r²SCAN": 16}, "largest_force_ev_per_angstrom": 0.044, "relaxed_positions_of_atoms_that_moved_over_0.15_angstrom": {"O23": [0.38, 4.01, 5.99], "O30": [9.81, 5.09, 4.61], "O34": [9.15, 7.76, 1.76], "O42": [8.36, 10.44, 3.39], "O43": [9.41, 8.04, 4.12], "O46": [0.46, 6.65, 6.5], "Zr94": [7.48, 8.8, 2.42], "Co108": [0.41, 5.67, 4.96]}}, {"charge": "−2", "unpaired_electrons": 3, "carriers": "on or beside the defect", "lowest_of_the_charges_tried_at_fermi_levels": "above 2.34 eV", "formation_energy_in_r2scan_ev": 12.22, "correction_included_in_hse06_ev": 0.53, "bonds_of_the_added_Co": "O at 2.00, O at 2.08, O at 2.09, O at 2.19, O at 2.25, O at 2.32 Å", "atoms_with_most_spin": [{"atom": "Co108", "spin": 2.75}], "unpaired_electrons_tried_in_either_method": [1, 3], "starts": {"HSE06": 1, "r²SCAN": 13}, "largest_force_ev_per_angstrom": 0.04, "relaxed_positions_of_atoms_that_moved_over_0.15_angstrom": {"O43": [9.53, 7.96, 4.21], "O60": [2.98, 7.78, 7.4], "Zr85": [0.69, 6.43, 8.62]}}, {"charge": "−3", "unpaired_electrons": 2, "carriers": "on or beside the defect", "formation_energy_in_r2scan_ev": 16.47, "correction_included_in_hse06_ev": 1.04, "bonds_of_the_added_Co": "O at 1.93, O at 1.96, O at 2.12, O at 2.18 Å", "atoms_with_most_spin": [{"atom": "Co108", "spin": 1.97}], "other_minima": [{"uncorrected_energy_over_this_in_hse06_ev": -0.49, "unpaired_electrons": 4, "carriers": "some trapped elsewhere in the film"}], "unpaired_electrons_tried_in_either_method": [0, 2, 4], "starts": {"HSE06": 2, "r²SCAN": 15}, "largest_force_ev_per_angstrom": 0.015, "relaxed_positions_of_atoms_that_moved_over_0.15_angstrom": {"O17": [1.26, 7.85, 4.28], "O20": [2.76, 5.52, 1.33], "O30": [9.46, 4.78, 4.36], "O34": [9.08, 7.81, 1.74], "O36": [2.26, 4.95, 3.99], "O42": [8.36, 10.42, 3.39], "O43": [9.42, 8.01, 4.15], "O60": [3.02, 7.82, 7.42], "Zr85": [0.65, 6.46, 8.66], "Co108": [0.93, 5.86, 5.1]}}]}